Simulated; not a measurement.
{"formula": "Cs2PaF7", "space_group": "C2/c", "property": "Seebeck coefficient against doping and temperature", "of": {"carriers": "electrons"}, "method": {"name": "Boltzmann equation at a constant relaxation time, on HSE06's bands with spin–orbit coupling, as our own script fitted them to its levels and r²SCAN's", "program": "The DFT code and BoltzTraP2 26.3.1", "known_error": "In our only tests with gaps over 1 eV in r²SCAN, on three oxides and TiCoSb, whose gaps reach 2.2 eV, it fell short of all 14 measured coefficients, typically by a third."}, "notes": ["BoltzTraP2 interpolated the bands from 37 k-points that symmetry leaves distinct, and misses further points near the edges by about 1 meV.", "Each mass is that of one parabolic band with as many electrons and the same conductivity or Seebeck coefficient.", "While one sign of carrier conducts, the coefficient depends on how the relaxation time changes with energy, and not on its length. The second set of values has scattering in proportion to the density of states, which in doped crystals missed measurements by more, nearly always falling short, and sometimes had the wrong sign.", "Doping only moves the Fermi level in the static crystal's bands, which is crude at 10²¹ per cm³. Phonon drag and polarons are left out, and whether the crystal can be so doped or so heated isn't calculated.", "The remaining notes are on the crystal's structure and ground state.", "Few compounds of Pa have been made, so a missing competing phase is likelier than usual.", "Where empty 5f levels set the gap, that in r²SCAN can be far narrower than a hybrid functional's, and we haven't tested it against measurement.", "With spin–orbit coupling a gap in r²SCAN is usually too narrow, so it needn't be nearer the real one than the gap without."], "caution": "Some of these results are doubtful; see the notes after them.", "values": {"net_doping_per_cm3": [1e+18, 1e+19, 1e+20, 1e+21], "seebeck_coefficient_microvolt_per_K": {"300 K": [-825, -627, -428, -228], "600 K": [-891, -693, -494, -297], "900 K": [-903, -704, -506, -306]}, "seebeck_coefficient_with_scattering_by_density_of_states_microvolt_per_K": {"300 K": [-902, -703, -506, -314], "600 K": [-953, -755, -556, -356], "900 K": [-932, -734, -535, -333]}, "seebeck_coefficient_by_axis_microvolt_per_K": {"best conducting": {"300 K": [-825, -627, -428, -227], "600 K": [-891, -693, -494, -297], "900 K": [-902, -704, -506, -306]}, "second": {"300 K": [-847, -649, -450, -252], "600 K": [-905, -706, -508, -309], "900 K": [-914, -716, -517, -317]}, "third": {"300 K": [-815, -616, -418, -216], "600 K": [-881, -683, -484, -287], "900 K": [-906, -708, -510, -311]}}, "conductivity_over_relaxation_time_1e18_per_ohm_m_s": {"300 K": [9.5e-05, 0.00094, 0.0094, 0.087], "600 K": [7e-05, 0.0007, 0.007, 0.068], "900 K": [6.3e-05, 0.00063, 0.0063, 0.062]}, "conductivity_over_relaxation_time_by_axis_1e18_per_ohm_m_s": {"best conducting": {"300 K": [0.00027, 0.0027, 0.027, 0.25], "600 K": [0.0002, 0.002, 0.02, 0.19], "900 K": [0.00018, 0.0018, 0.018, 0.18]}, "second": {"300 K": [6.6e-06, 6.6e-05, 0.00066, 0.0062], "600 K": [5.8e-06, 5.8e-05, 0.00058, 0.0057], "900 K": [5.5e-06, 5.5e-05, 0.00055, 0.0054]}, "third": {"300 K": [6.2e-06, 6.2e-05, 0.00061, 0.0056], "600 K": [4.1e-06, 4.1e-05, 0.00041, 0.004], "900 K": [3.6e-06, 3.6e-05, 0.00036, 0.0036]}}, "fermi_level_above_the_conduction_band_bottom_eV": {"300 K": [-0.23, -0.17, -0.11, -0.05], "600 K": [-0.47, -0.35, -0.23, -0.11], "900 K": [-0.72, -0.54, -0.37, -0.18]}, "conductivity_mass_in_electron_masses": {"300 K": [300, 300, 300, 330], "600 K": [400, 400, 400, 410], "900 K": [450, 450, 450, 450]}, "seebeck_mass_in_electron_masses": {"300 K": [13, 13, 13, 12], "600 K": [11, 11, 11, 11], "900 K": [7.9, 7.9, 7.9, 7.7]}, "highest_power_factor_over_relaxation_time_1e10_W_per_m_K2_s": {"300 K": 0.45, "600 K": 0.6, "900 K": 0.58}, "doping_at_that_power_factor_per_cm3": {"300 K": 1e+21, "600 K": 1e+21, "900 K": 1e+21}, "seebeck_coefficient_at_that_power_factor_microvolt_per_K": {"300 K": -228, "600 K": -297, "900 K": -306}, "gap_of_these_bands_eV": 6.01}, "structure": {"cell": {"a": 14.459, "b": 7.305, "c": 8.3, "beta": 122.63}, "sites": [["Cs", "8f", 0.1703, 0.0122, 0.1197], ["Pa", "4e", 0, 0.4693, 0.25], ["F", "4e", 0, 0.1653, 0.25], ["F", "8f", 0.0688, 0.3778, 0.0752], ["F", "8f", 0.1052, 0.3002, 0.7882], ["F", "8f", 0.1626, 0.38, 0.4725]], "relaxed_in": "r²SCAN", "starting_structure": "a measured one from the Crystallography Open Database"}, "ground_state": {"method": "r²SCAN", "program": "dft", "energy_above_hull_meV_per_atom": 0, "magnetic_order": "none"}, "notes_on_the_results": {"notes": ["The electrons are so heavy that they may hop rather than move in bands, which the calculation assumes.", "The bands are r²SCAN's, corrected by a fit to HSE06's own levels at 37 k-points. Near the edges the fit misses a point that is left out of it by about 1 meV, on average.", "The bands have a gap of 6.01 eV, against a gap of 4.34 eV in r²SCAN with spin–orbit coupling. HSE06 places f bands only roughly, so these results would be unreliable if the narrow f bands of Pa lay near a band edge, which this calculation doesn't tell.", "Within 0.3 eV of their bottom, the conduction bands have minima at the zone-boundary point k = (0.5, 0.5, 0) (one valley), at Γ (one valley, 0.01 eV higher), at the zone-boundary point k = (1, 0, 0) (one valley, 0.09 eV higher), at the zone-boundary point k = (1, 0, −0.5) (one valley, 0.16 eV higher) and further off at other points. Here k is in the reciprocal axes of the conventional cell. Valleys with a barrier of under 15 meV between them count as one.", "The electrons are so heavy that their band is probably the f band of Pa, so these values are unreliable.", "The values without an axis are for grains of all orientations side by side. In so low a symmetry the axes are the conductivity's principal ones, which are found anew at each doping and temperature. It can conduct under 5% as well along the second and along the third as it does at best, so the coefficient there is of little use.", "The highest power factor is sought among the dopings of 10¹⁷ to 10²¹ per cm³ that give the coefficient the carriers' own sign, and leave the Fermi level within 0.5 eV of the gap. At 300, 600 and 900 K it is still rising at one of those limits."]}, "run_times": {"this_property": ["r²SCAN+SOC single point with band energies, 3 runs (20 atoms, 30 k-points): from 29 s (bands at 7 k-points) to 61 s (bands at 37 k-points) on 16 vCPUs (Intel Xeon), summing to 2.0 min.", "Gaussian-process model of a hybrid's correction to the bands, 3 runs: 1 to 2 s each on 4 vCPUs (AMD EPYC), summing to 4 s.", "HSE06+SOC single point with band energies, 3 runs (20 atoms, 16 k-points, light settings): from 18 min (bands at 9 k-points) to 34 min (bands at 12 k-points) on 32 vCPUs (Intel Xeon), summing to 78 min.", "BoltzTraP2, band interpolation and Boltzmann transport (20 atoms, 32 bands, 37 irreducible k-points): 6 s on 4 vCPUs (AMD EPYC).", "BoltzTraP2, band interpolation and search for valleys (20 atoms, 32 bands, 37 irreducible k-points): 2 s on 4 vCPUs (AMD EPYC).", "Together these used 42 vCPU-hours."]}}